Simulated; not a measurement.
{"formula": "SiO2", "space_group": "P4_32_12", "property": "a calculation that gave no result", "of": {"calculation": "a search for hops in a learned potential", "settings": {"ion": "O", "by": "interstitial"}}, "method": {"name": "a search for hops in a learned potential, for the crystal as relaxed in r²SCAN", "program": "UPET 0.3.1, and the DFT code"}, "notes": ["The remaining notes are on the crystal's structure and ground state.", "A real form can lie above another if it is made at high pressure or temperature. DFT can also misrank two forms, as r²SCAN puts rutile above anatase, and hcp Co above bcc.", "The gap in r²SCAN is typically 20 to 30% too narrow, by our tests."], "caution": "The crystal's structure or ground state is in some doubt; see the notes after the results.", "structure": {"cell": {"a": 7.527, "c": 8.645}, "sites": [["Si", "4a", 0.085, 0.085, 0], ["Si", "8b", 0.1194, 0.6749, 0.999], ["O", "8b", 0.0576, 0.3753, 0.404], ["O", "8b", 0.1191, 0.8836, 0.4521], ["O", "8b", 0.1359, 0.2057, 0.1469]], "relaxed_in": "r²SCAN", "starting_structure": "a measured one from the Crystallography Open Database"}, "ground_state": {"method": "r²SCAN", "program": "dft", "energy_above_hull_meV_per_atom": 11, "magnetic_order": "none"}, "notes_on_the_results": {"notes": ["No barrier is given for interstitial O, since the search in the learned potential failed to reach the saddle of a hop that may decide the barrier, and a second search, in PET-OMat, gave no sound path either. So DFT had no sound path to calculate. The search ran in the learned potential PET-MAD, in a supercell of 72 atoms that repeats every 10.6 Å, with the crystal's lattice held. The interstitial and its saddles were then relaxed again in a cell of 288 atoms (15.1 Å), whose energies are given. The potential has no notion of charge. The interstitial can rest in several forms. Form A is at (0.20, 0.21, 0.07), with 1 Si at 1.65 Å and 1 O at 1.47 Å. Form B, which is 0.05 eV higher, is at (0.03, 0.19, 0.13), with 1 Si at 1.65 Å and 1 O at 1.48 Å. Form C, which is 0.11 eV higher, is a pair of O atoms 2.50 Å apart that share one O3 site. Form D, which is 0.13 eV higher, is at (0.13, 0.32, 0.10), with 1 Si at 1.65 Å and 1 O at 1.48 Å. Form E, which is 0.14 eV higher, is at (0.44, 0.32, 0.21), with 1 Si at 1.65 Å and 1 O at 1.47 Å. Form G, which is 0.18 eV higher, is a pair of O atoms 2.45 Å apart that share one O1 site. Form H, which is 0.16 eV higher, is at (0.06, 0.45, 0.11), with 1 Si at 1.65 Å and 1 O at 1.48 Å. Form F is 0.15 eV higher. Energies are counted from the interstitial's lowest form. The interstitial's lowest hops are one from form A to form D, in which 2 atoms move together, by 0.97 and 0.84 Å, with its saddle at 0.39 eV; one from form B to form D, in which 2 atoms move together, by 0.97 and 0.83 Å, at 0.40 eV; one from form E to form G, in which 3 atoms move together, by 1.11, 1.03 and 0.82 Å, at 0.47 eV; one from form A to form G, in which 3 atoms move together, by 2.54, 1.11 and 0.82 Å, at 1.08 eV (1.62 in the smaller cell); one from form C to form H, in which 3 atoms move together, by 1.02, 0.97 and 0.88 Å, at 1.46 eV in the smaller cell. A saddle that is given only for the smaller cell couldn't be followed into the larger. Of 80 candidate hops, 6 were followed to a saddle. As the potential relaxes them, without DFT, the hops that it followed to a saddle cross the crystal along a, or along a like direction in a separate row at 1.79 eV, which is at best an upper limit. That figure doesn't count as a value. Halfway along, and roughly relaxed by the potential in the smaller cell, 2 hops whose saddles weren't reached lie at 0.09 eV (though its saddle is probably over 0.15) and 0.23 eV. The search broke down there, so that is no result. Every barrier, place, length and energy here, but the perfect crystal's, comes from structures that the learned potential relaxed and DFT didn't. Fixed settings of the search for hops, unless a run says otherwise: BFGS relaxes the defect's forms to 0.015 eV/Å or for 150 steps, whichever comes first. A band starts with 5 to 9 images between its ends, and has springs of 1 eV/Å² and the improved tangent. FIRE moves it to 0.3 eV/Å or for 25 steps, and then, with its top image climbing and looser limits for the others, to 0.04 eV/Å or for 80 steps. A band that passes a resting place is split there. A top image that hasn't settled is then moved on its own, by BFGS. A hop is given up if its ends relax to other places, if over 0.12 eV/Å is left on its top image, or if an atom jumps over 2.2 Å between images. In a larger cell BFGS relaxes each form and saddle to 0.01 eV/Å or for 110 steps, with a saddle kept from moving along its band. Any band still running 120 minutes into the search is stopped, and so is any relaxation at 180 minutes. Within one search, any second potential only recalculates the energies, with no atom moved, and its figures aren't given here.", "In hindsight, the atoms don't move in step in the hops whose moves are 1.11, 1.03 and 0.82 Å; and 2.54, 1.11 and 0.82 Å, though they're said to move together. At the top of each path, at least one of them has under a third of the fastest one's pace, for the length of its move.", "The remaining notes are on the crystal's structure and ground state.", "The crystal lies 11 meV per atom above another structure of this formula, a measured one (COD 9005017) in space group P3_221."]}, "run_times": {"this_calculation": ["The learned potential PET-MAD, relaxations and nudged elastic bands for an interstitial's hops (73 atoms, at least 6 paths, minima and saddles relaxed again with 289 atoms): 2.1 h on 16 vCPUs (AMD EPYC).", "The learned potential PET-OMat, relaxations and nudged elastic bands for an interstitial's hops (73 atoms, at least 4 paths, minima and saddles relaxed again with 289 atoms): 2.1 h on 16 vCPUs (Intel Xeon).", "Together these used 67 vCPU-hours."]}}